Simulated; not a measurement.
{"formula": "MgRuRhSb", "space_group": "F-43m", "property": "Mössbauer parameters", "of": {"nucleus": "99Ru"}, "method": {"name": "r²SCAN", "program": "dft", "known_error": "In our tests its isomer shifts missed 11 measured ones by 0.06 mm/s on average, of a range of 1.9."}, "notes": ["The parameters are for atoms at rest. Velocities are for the γ ray of 89.4 keV.", "The isomer shift is against Ru metal, from the density at the nucleus by a straight line that is fitted to the measured shifts of 11 sites. Four of those are complex ions, which we calculated in salts of our own choice.", "The values leave out spin–orbit coupling."], "structure": {"cell": {"a": 6.267}, "sites": [["Mg", "4a", 0, 0, 0], ["Ru", "4c", 0.25, 0.25, 0.25], ["Rh", "4d", 0.75, 0.75, 0.75], ["Sb", "4b", 0.5, 0.5, 0.5]], "relaxed_in": "r²SCAN", "starting_structure": "a calculated one from the Alexandria database"}, "values": {"sites": {"Ru": {"isomer_shift_mm_per_s": -0.77, "quadrupole_coupling_mm_per_s": 0}}}, "ground_state": {"method": "r²SCAN", "program": "dft", "energy_above_hull_meV_per_atom": 59, "magnetic_order": "none"}, "notes_on_the_results": {"notes": ["By Löwdin's projections, Ru's d orbitals hold 7.90 electrons. These counts move charge from anions to cations, so they compare only between sites with like neighbours, and to about 0.03 electron."]}, "run_times": {"this_property": ["r²SCAN single point with electric field gradients, 2 runs (4 atoms): 17 s (19×19×19 k-mesh) and 32 s (25×25×25 k-mesh) on 4 vCPUs (AMD EPYC).", "r²SCAN single point (4 atoms, 15×15×15 k-mesh): 14 s on 4 vCPUs (AMD EPYC).", "Together these used 4.2 vCPU-minutes."]}}